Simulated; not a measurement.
{"formula": "CsRbSrI4", "space_group": "I4mm", "property": "refractive index and optical absorption", "method": {"name": "r²SCAN with spin–orbit coupling, by independent particles, with the shift that would give HSE06's gap without the coupling, and without excitons, local fields or phonons", "program": "dft", "known_error": "In our tests it missed 15 measured gaps of compounds of Tl, Pb or Bi by 0.4 eV on average, mostly too low, and eight refractive indices were 4% too high."}, "notes": ["Each transition is smeared by 0.1 eV, which limits how well an onset is placed.", "The onsets rest on HSE06's gap, which is too narrow in such halides, and leave out excitons, which lower a real edge and so take back part of that error. In our tests on five, that gap lay from 1.5 eV under the measured edge of absorption to 0.3 above it.", "The remaining notes are on the crystal's structure and ground state.", "The gap of a halide in r²SCAN+rVV10 is typically 25 to 35% too narrow, by our tests.", "With spin–orbit coupling a gap in r²SCAN+rVV10 is usually too narrow, so it needn't be nearer the real one than the gap without."], "values": {"refractive_index_at_long_wavelengths": 1.74, "electronic_permittivity": 3.02, "refractive_index_at_589_nm": 1.78, "refractive_index_at_589_nm_by_polarisation": {"across c": 1.78, "along c": 1.79}, "birefringence_at_long_wavelengths": 0.012, "birefringence_at_589_nm": 0.013, "abbe_number": 23, "onset_of_direct_absorption_at_1_per_μm_eV": 4.5, "onset_above_band_gap_eV": 0.08, "onset_of_direct_absorption_at_10_per_μm_eV": 5.13, "direct_absorption_at_589_nm_per_μm": 0, "efficiency_of_an_ideal_solar_cell_0.5_μm_thick_by_direct_absorption_percent": 0.0}, "structure": {"cell": {"a": 6.289, "c": 18.83}, "sites": [["Cs", "2a", 0, 0, 0], ["Rb", "2a", 0, 0, 0.2723], ["Sr", "2a", 0, 0, 0.6343], ["I", "2a", 0, 0, 0.4633], ["I", "2a", 0, 0, 0.8049], ["I", "4b", 0, 0.5, 0.1395]], "relaxed_in": "r²SCAN+rVV10", "starting_structure": "a calculated one from the Alexandria database"}, "ground_state": {"method": "r²SCAN+rVV10", "program": "dft", "energy_above_hull_meV_per_atom": 72, "magnetic_order": "none"}, "notes_on_the_results": {"notes": ["Every transition is moved up by 0.35 eV, which without the coupling would make the least direct gap 4.71 eV, as in HSE06. The coupling narrows r²SCAN's least direct gap by 0.28 eV, to 4.08 eV, which the shift makes 4.42 eV. It narrows r²SCAN's band gap by 0.16 eV, and the same change turns the 4.57 eV in HSE06 into 4.42 eV.", "The polarisations' onsets lie close together: their spread, from where one reaches 1 per μm to where all do, is 0.03 eV.", "Up to 11 eV, the mean ε₂, smoothed by 0.1 eV, has a peak of 4.6 at 7.6 eV.", "Without the coupling, by the same functional and shift, absorption would reach 1 per μm at 4.77 eV, which is 0.20 eV above its band gap of 4.57 eV; the index at 589 nm would be 1.78; the Abbe number would be 23.9; a film's efficiency would be 0.0%."]}, "run_times": {"this_property": ["r²SCAN single point, 2 runs (7 atoms): 18 s (32 k-points) and 20 s (100 k-points) on 4 vCPUs (Intel Xeon).", "r²SCAN single point with band energies, 2 runs (7 atoms, 32 k-points): 28 s (bands at 14 k-points) and 30 s (bands at 40 k-points) on 4 vCPUs (Intel Xeon).", "HSE06 single point with band energies (7 atoms, 3×3×3 k-mesh, bands at 5 k-points): 29 s on 16 vCPUs (Intel Xeon).", "r²SCAN+SOC single point with band energies (7 atoms, 32 k-points, with a search for the band edges over many further k-points): 25 s on 16 vCPUs (Intel Xeon).", "r²SCAN+SOC single point with independent-particle optics (7 atoms, 75 k-points, 4,800-point k-mesh for the optics, 226 bands): 7.8 min on 16 vCPUs (Intel Xeon).", "r²SCAN single point with independent-particle optics (7 atoms, 75 k-points, 4,800-point k-mesh for the optics, 113 bands): 2.2 min on 16 vCPUs (Intel Xeon).", "r²SCAN single point with independent-particle optics (7 atoms, 75 k-points, 113 bands, k·p interpolation between the k-points): 85 s on 4 vCPUs (Intel Xeon).", "Together these used 3.1 vCPU-hours."]}}